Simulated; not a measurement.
{"formula": "MgPd2In", "space_group": "Cmcm", "property": "relaxed structure and formation energy", "method": {"name": "r²SCAN", "program": "dft", "known_error": "On alloys and other crystals with few anions or none in our tests, it missed measured formation enthalpies by 0.05 eV per atom and volumes by 1.5% on average. Its competing phases and elements may have used any of our builds. Put on one zero, their energies agreed within 0.13 meV per atom in nine of ten, but about one magnetic run in fifty ended in another state."}, "notes": ["A learned potential took the relaxation's first steps, and DFT finished it. No distortion of lower symmetry was looked for, except any that an order of spins or orbitals brings, so the crystal may be unstable against one.", "The hull is built from a list of measured and predicted phases of these elements, in the same method. Most of those were relaxed by a learned potential and then loosely by DFT, which in a few left the potential's cell as it was.", "In our tests the cohesive energies of 22 transition metals missed by 0.4 eV per atom on average, and a compound carries its elements' errors in proportion.", "The states at the Fermi level are averaged over about 0.1 eV.", "The formation energy is relative to hcp Mg, fcc Pd (ferromagnetic in r²SCAN, unlike the real metal; the moments lower that metal by about 10 meV per Pd atom) and tetragonal In."], "structure": {"cell": {"a": 6.324, "b": 9.149, "c": 4.594}, "sites": [["Mg", "4c", 0, 0.1263, 0.25], ["Pd", "8g", 0.2488, 0.8806, 0.25], ["In", "4c", 0, 0.6322, 0.25]], "relaxed_in": "r²SCAN", "before_relaxation": {"source": "a calculated one from the Alexandria database", "space_group": "Cmcm", "cell": {"a": 6.33, "b": 9.281, "c": 4.643}, "sites": [["Mg", "4c", 0, 0.1271, 0.25], ["Pd", "8g", 0.2485, 0.8819, 0.25], ["In", "4c", 0, 0.6329, 0.25]]}}, "values": {"formation_energy_eV_per_atom": -0.689, "energy_above_hull_meV_per_atom": 13, "cohesive_energy_eV_per_atom": 3.77, "band_gap_eV": 0.0, "states_at_fermi_level_per_eV_per_atom": 0.35, "unenhanced_sommerfeld_coefficient_mJ_per_K2_per_mol_of_atoms": 0.83, "density_g_per_cm3": 8.8, "volume_Å3_per_atom": 16.61, "magnetic_order": "none", "dimensions_of_bonding": 3, "is_polar": false, "nearest_neighbours_Å": {"Mg–Pd": 2.74, "Pd–In": 2.76}, "neighbours": {"Mg": "8 Pd (2 at 2.74, 4 at 2.78 and 2 at 2.82 Å) and 4 In (2 at 3.16 and 2 at 3.19 Å)", "Pd": "4 Mg (1 at 2.74, 2 at 2.78 and 1 at 2.82 Å), 4 In (1 at 2.76 and 3 at 2.80 Å) and 4 Pd (1 at 3.15, 2 at 3.17 and 1 at 3.18 Å)", "In": "8 Pd (2 at 2.76 and 6 at 2.80 Å) and 4 Mg (2 at 3.16 and 2 at 3.19 Å)"}, "shortest_distances_of_other_pairs_Å": {"Mg–Mg": 3.26, "In–In": 3.34}, "lowest_mixture_of_other_formulas": [{"formula": "MgPd3In2", "space_group": "P-3m1", "share_of_atoms": 0.5, "formation_energy_eV_per_atom": -0.665, "structure_is_by_analogy": true}, {"formula": "Mg2Pd3In", "space_group": "P-3m1", "share_of_atoms": 0.5, "formation_energy_eV_per_atom": -0.709, "structure_is_from": "OQMD"}], "energy_above_that_mixture_meV_per_atom": -2}, "notes_on_the_results": {"notes": ["The crystal lies 13 meV per atom above another structure of this formula, one from the Materials Project in space group Fm-3m. That structure has a formation energy of −0.702 eV per atom and 16.6 Å³ per atom, and is listed with 4 atoms in its primitive cell. On its own mesh of k-points, that structure's gap is zero in r²SCAN.", "No lower state came from starting with parallel spins."]}, "run_times": {"relaxation_and_ground_state": ["The learned potential PET-MAD, first guess at the structure, which DFT may not use (8 atoms): 10 s on 4 vCPUs (AMD EPYC).", "r²SCAN single point, 5 runs (8 atoms): from 8 s (240 k-points, light settings) to 19 s (672 k-points) on 4 vCPUs (AMD EPYC), summing to 62 s.", "r²SCAN relaxation, 2 runs (8 atoms, 6 steps): 10 s (672 k-points) and 16 s (256 k-points) on 16 vCPUs.", "r²SCAN single point with band energies (8 atoms, 360 k-points, bands at 266 k-points): 11 s on 16 vCPUs (AMD EPYC).", "Together these used 15 vCPU-minutes."]}}